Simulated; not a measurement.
{"formula": "RbYGeSe3", "space_group": "P2_1/m", "property": "vacancy", "of": {"defect": "Rb vacancy", "charge": 0}, "method": {"name": "r²SCAN+rVV10 supercell, relaxed in a fixed cell", "program": "dft", "known_error": "In 25 pure metals the vacancy's energy was 0.3 eV from the measured one on average and up to 1.1 eV off, and five vacancies other than O's in compounds with a gap were 0.2 to 1.1 eV too low; no alloy or metallic compound was checked, and of magnetic compounds only two oxides, whose O vacancies were 0.3 and 0.9 eV too high."}, "notes": ["It is in a supercell of 72 atoms that repeats every 11.5 Å.", "In the compound the chemical potential of Rb is at most its element's, and wherever it is lower, the vacancy costs less by as much.", "This functional tends to spread holes that may really be localised, with a distortion and a deep level, and no starting structure was made to localise a single one.", "Only the neutral defect was calculated, though in a crystal with a gap a charged one may cost less.", "The remaining notes are on the crystal's structure and ground state.", "The gap in r²SCAN+rVV10 is typically 20 to 30% too narrow, by our tests."], "structure": {"cell": {"a": 8.725, "b": 4.021, "c": 11.098, "beta": 110.06}, "sites": [["Rb", "2e", 0.2345, 0.25, 0.2809], ["Y", "2e", 0.6355, 0.25, 0.1567], ["Ge", "2e", 0.1262, 0.25, 0.5572], ["Se", "2e", 0.1126, 0.25, 0.7738], ["Se", "2e", 0.6062, 0.25, 0.8956], ["Se", "2e", 0.6709, 0.25, 0.4251]], "relaxed_in": "r²SCAN+rVV10", "starting_structure": "a calculated one from the Alexandria database"}, "values": {"formation_energy_with_its_atom_put_in_its_element_eV": 3.24, "the_same_with_no_atom_moved_eV": 3.35, "element_as": "bcc Rb (space group Im-3m)", "change_of_net_moment_muB": null}, "ground_state": {"method": "r²SCAN+rVV10", "program": "dft", "energy_above_hull_meV_per_atom": 27, "magnetic_order": "none"}, "notes_on_the_results": {"notes": ["Relaxing moves the nearest atoms: 7 Se by 0.02 Å outwards on average; 1 Ge by 0.09 Å inwards; 2 Rb by 0.18 Å inwards.", "It has no moment in this cell, where both spins share an odd number of electrons equally, though a lone vacancy would have at least one unpaired. The crystal's gap in r²SCAN+rVV10 is 1.20 eV, and the vacancy leaves 1.0 holes in the valence band or near it.", "A learned potential (PET-OMat) gave DFT its first guess, and found no other low minimum by pushing the atoms around this vacancy."]}, "run_times": {"this_property": ["The learned potential PET-OMat, relaxations of a supercell with a vacancy (71 atoms, 1 defect position): 35 s on 16 vCPUs (AMD EPYC).", "r²SCAN+rVV10 relaxation in a fixed cell, 2 runs (4 k-points, 5 steps): 30 s (71 atoms) and 36 s (72 atoms) on 16 vCPUs (AMD EPYC).", "r²SCAN+rVV10 single point, 4 runs (71 atoms): from 23 s (4 k-points) to 68 s (4 k-points, spin-polarised) on 16 vCPUs (AMD EPYC), summing to 3.1 min.", "r²SCAN+rVV10 single point, 2 runs (12 atoms): 10 s (24 k-points) and 17 s (72 k-points) on 4 vCPUs (Intel Xeon).", "Together these used 79 vCPU-minutes.", "Its runs, timed or not, include those on the perfect crystal, but not any shared ones behind its element's energy."]}}